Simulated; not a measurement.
{"reaction": "InMe2 → InMe + Me", "what": "Loss of Me from dimethylindium as a radical, in the gas", "ligands": {"Me": "methyl"}, "about": "Each species is calculated as one uncharged molecule in vacuum, in its lowest form found, whatever its form in a real solid, liquid or vapour. Molecules are chosen to fill series, and some have never been made.", "series": ["Loss of Me from MMe2 as a radical, in the gas", "Loss of X from InX2 as a radical, in the gas", "Loss of Me from InMeₙ as a radical, in the gas"], "method": {"program": "The DFT code, in Gaussian basis sets, with all electrons and scalar relativity (X2C).", "structures": "Shapes, conformers and spins were searched with the learned potential OrbMol-v2. The lowest few of each spin were then relaxed in PBE0-D3(BJ), which also gave the harmonic vibrations. That used x2c-TZVPPall on C and H, and the energies' basis on other atoms.", "energies": "Single points on those structures, each with a search for lower electronic states, in x2c-TZVPPall (quadruple zeta from K on) with added diffuse functions, and with no counterpoise correction. Open shells are unrestricted, and so is a singlet where that lowers it. Each species has the spin that is lowest in ωB97M-V, which is the main method. ωB97M(2) is a double hybrid.", "CCSD(T)": "On restricted Hartree–Fock orbitals, in x2c-TZVPPall, plus MP2's change on going to x2c-QZVPPall with added diffuse functions. Hf to Hg instead have cc-pwCVTZ-PP and cc-pwCVQZ-PP, with core potentials. The valence is correlated, with any shells just under it, and the rest is frozen. It isn't extrapolated to a complete basis.", "thermal_terms": "An ideal gas at 1 bar, of rigid rotors with PBE0-D3(BJ)'s unscaled harmonic vibrations. The entropy of modes under about 100 cm⁻¹ is damped by Grimme's formula. Only one conformer counts, so entropies and free energies of floppy molecules are rough. All the methods share these terms, and the spin–orbit shift.", "charges_and_bond_orders": "Intrinsic charges and spin populations come from the DFT code's own form of intrinsic atomic orbitals, and bond orders are Wiberg–Mayer indices in similar orbitals.", "spin_orbit_coupling": "Its shift is that of self-consistent two-component PBE0, in a triple-zeta basis with spin–orbit core potentials on heavy atoms. A light degenerate radical has its first-order lowering instead, and a free F, Cl or Br atom has its hydride's shift plus that lowering (an atom's from the DFT code's built-in PBE atom)."}, "check_against_measurements": "This reaction counts as unchecked, as the check had too few cases like it. On 36 measured main-group bond enthalpies (nearly all to H, halogens or alkyls, and none of them to Ga or In), ωB97M-V is off by a mean of 10 kJ/mol (3.1%), and passes the marks that were set beforehand.", "check_of_the_search": "Of 139 random reactions that were searched again, with 2.5 times the effort and other random starts, 0 of 263 species and 2 of 32 saddles came out over 4 kJ/mol lower. The largest fall in a barrier was 41 kJ/mol (13%). The reaction enthalpies moved by a mean of 0.1 kJ/mol (0.04%). That leaves out 1 whose repeat hadn't ended.", "products_less_reactants": {"enthalpy_at_298_K_kJ_per_mol": {"ωB97M-V": 112.3, "PBE0-D3(BJ)": 112.4, "r²SCAN-D4": 107.8, "ωB97M(2)": 111.3, "CCSD(T)": 98.0}, "agreement": "The 5 values agree on its sign. They span 14 kJ/mol, or 13% of ωB97M-V's.", "its_parts_kJ_per_mol": {"ωB97M-V electronic energy": 124.8, "spin–orbit shift": 0.2, "PBE0-D3(BJ) zero-point energy": -15.6, "heating to 298 K": 2.9}, "PBE0-D3(BJ)_entropy_at_298_K_J_per_mol_K": 114, "ωB97M-V_Gibbs_energy_at_1_bar_kJ_per_mol": {"298 K": 78, "500 K": 53, "700 K": 27}, "D3(BJ)_dispersion's_part_of_PBE0's_value_kJ_per_mol": 4.2}, "the_broken_bond_in_PBE0-D3(BJ)": {"ligand": "Me", "distances_Å": {"In–C": 2.197}, "bond_order": 0.87, "relaxed_force_constant_N_per_m": 154, "ligand's_intrinsic_charge_e": -0.31, "ligand's_Bader_charge_e": -0.39, "electronic_energy_to_part_the_unrelaxed_fragments_kJ_per_mol": 156, "their_relaxation_afterwards_kJ_per_mol": {"the rest": -2, "the ligand": -30}}, "ceilings_on_the_rate": {"method": "A rough ceiling, as no path was searched: the equilibrium constant, times the rate at which the two products would rejoin if every collision of hard spheres 5 Å across did so, and at most kT/h. A barrier to rejoining, a change of spin or the need to line up makes the real rate lower, perhaps by powers of ten. It's the forward rate alone, in the high-pressure limit, so a small molecule at a reactor's pressure can be far slower, and a surface far faster. The rates aren't checked against measurements, and an error of 10 kJ/mol changes one 8-fold at 300 °C. The methods share their entropies, whose error can be tenfold too, and isn't in the spread.", "200 °C": {"log10_of_the_rate_per_s": {"ωB97M-V": 3.8, "PBE0-D3(BJ)": 3.8, "r²SCAN-D4": 4.3, "ωB97M(2)": 3.9, "CCSD(T)": 5.4}, "spread_across_methods_in_powers_of_ten": 1.6, "in_ωB97M-V": {"set_by": "the products' parting", "ΔH_kJ_per_mol": 112, "log10_of_the_prefactor_of_exp(−ΔH/RT)_per_s": 16.2}}, "300 °C": {"log10_of_the_rate_per_s": {"ωB97M-V": 6.0, "PBE0-D3(BJ)": 6.0, "r²SCAN-D4": 6.4, "ωB97M(2)": 6.1, "CCSD(T)": 7.3}, "spread_across_methods_in_powers_of_ten": 1.3, "in_ωB97M-V": {"set_by": "the products' parting", "ΔH_kJ_per_mol": 111, "log10_of_the_prefactor_of_exp(−ΔH/RT)_per_s": 16.1}}, "400 °C": {"log10_of_the_rate_per_s": {"ωB97M-V": 7.6, "PBE0-D3(BJ)": 7.5, "r²SCAN-D4": 7.9, "ωB97M(2)": 7.6, "CCSD(T)": 8.7}, "spread_across_methods_in_powers_of_ten": 1.1, "in_ωB97M-V": {"set_by": "the products' parting", "ΔH_kJ_per_mol": 110, "log10_of_the_prefactor_of_exp(−ΔH/RT)_per_s": 16.1}}}, "species": [{"species": "InMe2", "name": "dimethylindium", "formula": "C2H6In", "spin": "doublet", "⟨S²⟩_in_ωB97M-V": 0.754, "starts_relaxed": {"by the learned potential": 16, "by DFT, until clearly higher": 1}, "in_PBE0-D3(BJ)": {"bonds_to_the_centre": [{"ligand": "Me", "count": 2, "distances_Å": {"In–C": 2.196}, "bond_order": 0.87, "relaxed_force_constant_N_per_m": 154, "ligand's_intrinsic_charge_e": -0.31}], "angles_degrees": {"C–In–C": [118]}, "centre's_charge_e": {"intrinsic": 0.63, "Bader": 0.77}, "centre's_intrinsic_spin_population": 0.71, "dipole_moment_D": 0.25, "highest_filled_level_eV": -4.88, "orbital_gap_eV": 2.68, "zero_point_energy_kJ_per_mol": 181.3, "entropy_at_298_K_J_per_mol_K": 340, "strongest_harmonic_infrared_bands_[cm⁻¹,km/mol]": [[467, 48], [718, 47], [3043, 39], [3134, 24], [3164, 14]], "atoms_Å": "In 0.000 0.000 0.000; C 1.225 0.946 -1.559; H 1.843 1.720 -1.097; H 1.878 0.186 -1.992; H 0.613 1.384 -2.345; C 0.968 -0.555 1.892; H 0.259 -0.539 2.718; H 1.372 -1.564 1.794; H 1.788 0.138 2.093"}}, {"species": "InMe", "name": "methylindium", "formula": "CH3In", "spin": "singlet", "spins_tried": ["singlet", "triplet"], "starts_relaxed": {"by the learned potential": 22, "by DFT, until clearly higher": 6}, "in_PBE0-D3(BJ)": {"bonds_to_the_centre": [{"ligand": "Me", "count": 1, "distances_Å": {"In–C": 2.235}, "bond_order": 0.88, "relaxed_force_constant_N_per_m": 143, "ligand's_intrinsic_charge_e": -0.41}], "centre's_charge_e": {"intrinsic": 0.41, "Bader": 0.51}, "dipole_moment_D": 0.14, "highest_filled_level_eV": -5.41, "orbital_gap_eV": 3.95, "zero_point_energy_kJ_per_mol": 87.4, "entropy_at_298_K_J_per_mol_K": 259, "strongest_harmonic_infrared_bands_[cm⁻¹,km/mol]": [[432, 78], [1144, 7], [1430, 19], [3010, 31], [3101, 51]], "atoms_Å": "In 0.000 0.000 0.000; C 1.268 -0.954 -1.574; H 0.942 -0.659 -2.577; H 2.318 -0.664 -1.466; H 1.216 -2.047 -1.515"}}, {"species": "Me", "name": "methyl radical", "formula": "CH3", "smiles": "[CH3]", "spin": "doublet", "⟨S²⟩_in_ωB97M-V": 0.753}], "run_times": ["search over shapes, conformers and spins, with the learned potential OrbMol-v2, 3 runs (4 to 9 atoms): 14 to 23 s each on 4 vCPUs (AMD EPYC).", "PBE0-D3(BJ) relaxations and vibrations, in the DFT code, 3 runs (4 to 9 atoms): 14 to 133 s each on 4 vCPUs (AMD EPYC, Intel Xeon).", "single points in four functionals, with PBE0's charges and bond orders, in the DFT code, 3 runs (4 to 9 atoms): 15 to 70 s each on 4 vCPUs (AMD EPYC).", "PBE0 single points without and with spin–orbit coupling, in the DFT code, 3 runs (4 to 9 atoms): 3 to 22 s each on 4 vCPUs (AMD EPYC).", "CCSD(T) in a triple-zeta basis, and MP2 in a quadruple-zeta one, in the DFT code, 2 runs (5 to 9 atoms): 11 to 49 s each on 8 vCPUs (AMD EPYC).", "CCSD(T) in a triple-zeta basis, and MP2 in a quadruple-zeta one, in the DFT code (4 atoms): 4 s on 4 vCPUs (AMD EPYC).", "PBE0-D3(BJ) single points of the two unrelaxed fragments, in the DFT code (5 atoms): 10 s on 4 vCPUs (AMD EPYC)."]}